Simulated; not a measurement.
{"molecule": "GeMe2F2", "what": "The cross section and rate for the ionisation of difluorodimethylgermane by electrons, with its polarisability, in the gas", "formula": "C2H6F2Ge", "ligands": {"Me": "methyl"}, "about": "Each species is calculated as one molecule in vacuum, in its lowest form found. Molecules are chosen to fill series, and some have never been made.", "series": ["The ions of MMe2F2, in the gas", "The ions of GeF2X2, in the gas", "The ions of GeMe2X2, in the gas", "The ions of GeMeₙF2, in the gas", "The ions of GeMe₄₋ₙFₙ, in the gas", "The ions of GeMe2Fₙ, in the gas"], "method": {"structure": "The lowest form found of the neutral, a singlet, from starts that the learned potential OrbMol-v2 proposed. It was relaxed in ωB97X-D3(BJ), in PySCF.", "cross_section": "The binary-encounter-Bethe (BEB) model of Kim and Rudd (Phys. Rev. A 50, 3954), a formula with no fitted constant, on the binding and kinetic energies of Hartree–Fock orbitals from PySCF 2.15.1. Those are in def2-TZVP. The level with the largest share (95%) of the orbital that ωB97X-D3(BJ)'s ion lacks is moved to ωB97M-V's vertical ionisation energy, as is any that lies above that, and the others keep Hartree–Fock's energies, which are often too deep. The rates depend strongly on those levels, so they're rougher than the peak. It's the total over all the ions that a collision gives, but leaves out excitation followed by autoionisation. Orbitals of like energies are listed together. Atoms beyond Ne have that basis uncontracted, and SBKJC core potentials, after Huo and Kim (Chem. Phys. Lett. 319, 576). Ionisation from those cores is left out.", "on_G₀W₀'s_levels": "The same sum, on ωB97X-D3(BJ)'s orbitals in that basis, with their binding energies from PySCF's G₀W₀ (density-fitted, by analytic continuation), and with no level moved. Each estimates a band of the photoelectron spectrum, without spin–orbit coupling, though beyond about 20 eV a real band often breaks up into satellites. Levels that DFT puts deeper than 40 eV only keep DFT's energies, and are marked so. A level's make-up is Löwdin's, in the free atoms' orbitals.", "dipole_and_polarisability": "ωB97M-V without its VV10 term, in PySCF, with all electrons in x2c-TZVPPall and diffuse functions. The polarisability is the electronic part alone, from the dipole in small static fields."}, "checks_against_measurements": ["On 13 measured peak cross sections of main-group molecules (etchants, CO2 and halides of Si, Ga, Ge and Sn), BEB on Hartree–Fock's levels is off by a mean of 1.54 Å² (20.6%), and it misses the limits that were set beforehand (20% in values, 50% in their differences, and 85% of those with the right sign). Its mean signed error is -9.8%, and its largest is 3.71 Å². Its differences between related molecules are 38% off, and 10 of the 11 that are clearly not zero have the right sign. On those 13, BEB on G₀W₀'s levels is off by 22.7%, and misses the limits too. On 7 more (alcohols, oxides of nitrogen and C2H2), which are too few to judge, the two are off by 12.5% and 20.6%, or 16.1% and 19.5% with a rough value for SiMe4.", "The rates, and the cross sections away from the peak, aren't checked.", "On 240 measured photoelectron bands up to 20 eV, of 50 small closed-shell molecules with no metal (matched in order), G₀W₀ is off by a mean of 0.24 eV (1.6%) and at most 1.0 eV, which passes the limit of 3% that was set beforehand. On 58 measured first bands of closed shells, many with heavy atoms, G₀W₀ is off by a mean of 0.15 eV (1.3%) and at most 0.5 eV, which passes the limit of 3% that was set beforehand. Radicals' aren't checked.", "On 16 measured polarisabilities (of hydrides, halides, three metallocenes and OsO4), ωB97M-V is off by a mean of 0.31 Å³ (3.6%), which passes the limit of 6% that was set beforehand, as do its trends. It had no case like this one, so this counts as unchecked."], "vertical_ionisation_energy_eV": {"ωB97M-V": 11.3, "PBE0-D3(BJ)": 11.08, "r²SCAN-D4": 10.83, "B2GP-PLYP-D3(BJ)": 11.33, "CCSD(T)": 11.48}, "Hartree–Fock_orbitals_[binding_eV,kinetic_eV,electrons]": [[12.2, 33.1, 2, "moved to the ionisation energy"], [14.4, 45.1, 2], [15.7, 31.3, 4], [15.8, 34.7, 2], [16.1, 29.4, 2], [16.3, 82.7, 2], [16.8, 78.4, 2], [17.4, 71.1, 4], [17.9, 70.7, 2], [20.3, 54.7, 2], [26.1, 33.1, 2], [26.8, 31.2, 2], [41.8, 103.1, 4], [305.9, 435.9, 4], [714.4, 1013.4, 4]], "BEB_cross_section_Å²": {"12 eV": 0.0665, "15 eV": 0.386, "20 eV": 2.05, "30 eV": 5.36, "50 eV": 8.56, "70 eV": 9.58, "100 eV": 9.75, "200 eV": 8.22, "500 eV": 5.07, "1000 eV": 3.14}, "its_peak": {"eV": 90, "Å²": 9.79}, "BEB_rate_coefficient_for_Maxwellian_electrons_m³_per_s": {"kT = 2 eV": {"value": 7e-17, "with_the_methods'_highest_and_lowest_ionisation_energies": [6.5e-17, 8.7e-17]}, "kT = 3 eV": {"value": 8.2e-16, "with_the_methods'_highest_and_lowest_ionisation_energies": [7.8e-16, 9.2e-16]}, "kT = 5 eV": {"value": 7.4e-15, "with_the_methods'_highest_and_lowest_ionisation_energies": [7.3e-15, 7.9e-15]}, "kT = 10 eV": {"value": 5.1e-14, "with_the_methods'_highest_and_lowest_ionisation_energies": [5e-14, 5.2e-14]}}, "on_G₀W₀'s_levels": {"G₀W₀_levels_[binding_eV,kinetic_eV,electrons,make-up]": [[11.6, 41.0, 2, "61% C 2p"], [13.4, 59.2, 2, "53% F 2p, 33% C 2p"], [14.2, 82.8, 4, "93% F 2p"], [14.6, 50.9, 2, "41% F 2p, 33% C 2p"], [14.9, 49.8, 2, "39% F 2p, 36% C 2p"], [15.0, 58.4, 2, "58% F 2p, 25% C 2p"], [15.1, 31.2, 2, "55% C 2p, 33% H 1s"], [15.5, 36.3, 2, "43% C 2p, 23% F 2p"], [15.5, 44.6, 2, "36% F 2p, 36% C 2p"], [16.1, 56.1, 2, "55% F 2p, 22% C 2p"], [18.4, 48.9, 2, "45% F 2p, 21% Ge 4s"], [23.2, 34.0, 2, "52% C 2s, 37% H 1s"], [23.8, 31.9, 2, "49% C 2s, 33% H 1s"], [35.9, 103.2, 4, "88% F 2s"], [279.9, 435.5, 4, "99% C 1s", "DFT's"], [672.7, 1012.9, 4, "100% F 1s", "DFT's"]], "BEB_cross_section_Å²": {"12 eV": 0.0285, "15 eV": 0.409, "20 eV": 2.62, "30 eV": 6.29, "50 eV": 9.72, "70 eV": 10.8, "100 eV": 10.9, "200 eV": 9.17, "500 eV": 5.63, "1000 eV": 3.47}, "its_peak": {"eV": 88, "Å²": 11.0}, "BEB_rate_coefficient_for_Maxwellian_electrons_m³_per_s": {"kT = 2 eV": 7.8e-17, "kT = 3 eV": 9.8e-16, "kT = 5 eV": 9e-15, "kT = 10 eV": 6e-14}, "agreement": "Its first level, at 11.63 eV, is 3% above ωB97M-V's vertical ionisation energy. Its peak is 12% above that on Hartree–Fock's levels, and its rate at kT = 3 eV is 19% above theirs."}, "in_ωB97M-V": {"dipole_moment_D": 3.57, "mean_polarisability_Å³": 8.02}, "atoms_in_ωB97X-D3(BJ)_Å": "Ge 0.000 0.000 0.000; C 0.978 -0.115 -1.654; H 0.323 -0.455 -2.458; H 1.389 0.861 -1.916; H 1.796 -0.826 -1.535; C -1.535 1.150 0.164; H -1.248 2.189 -0.002; H -1.950 1.050 1.167; H -2.296 0.868 -0.566; F 1.129 0.436 1.250; F -0.498 -1.609 0.437", "run_times": ["ωB97X-D3(BJ) relaxations of a neutral species, with its vibrations, and its single points in four functionals and with spin–orbit coupling, and its ions at that structure, its Hartree–Fock orbitals and its dipole in small fields, in PySCF (11 atoms): 583 s on 4 vCPUs (AMD EPYC).", "ωB97X-D3(BJ) single points of a neutral and its cation, with the neutral's Hartree–Fock orbitals and G0W0 levels, in PySCF (11 atoms): 71 s on 4 vCPUs (Intel Xeon)."]}